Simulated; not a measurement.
{"formula": "Cu2(PO4)F", "space_group": "C2/c", "property": "vacancy", "of": {"defect": "O vacancy", "site": ["O", "8f", 0.1824, 0.0853, 0.402], "charge": 0}, "method": {"name": "r²SCAN supercell, relaxed in a fixed cell", "program": "dft", "known_error": "In 25 pure metals the vacancy's energy was 0.3 eV from the measured one on average and up to 1.1 eV off, and O's in twelve oxides 0.8 eV and up to 1.9; no alloy or metallic compound was checked, and of magnetic compounds only two oxides, whose O vacancies were 0.3 and 0.9 eV too high."}, "notes": ["It is in an antiferromagnetic supercell of 128 atoms that repeats every 11.7 Å.", "In the compound the chemical potential of O is at most its element's, and wherever it is lower, the vacancy costs less by as much.", "Only the neutral defect was calculated, though in a crystal with a gap a charged one may cost less.", "An element's sites are numbered in the order in which the structure lists them.", "The remaining notes are on the crystal's structure and ground state.", "r²SCAN can choose the wrong magnetic order, or give one to a crystal that really has none."], "caution": "The crystal's structure or ground state is in some doubt; see the notes after the results.", "structure": {"cell": {"a": 12.71, "b": 6.179, "c": 10.051, "beta": 119.2}, "sites": [["Cu", "8f", 0.0618, 0.2422, 0.0026], ["Cu", "8f", 0.1524, 0.3832, 0.3489], ["P", "8f", 0.1717, 0.1082, 0.8013], ["O", "8f", 0.0769, 0.0738, 0.6349], ["O", "8f", 0.137, 0.3046, 0.8679], ["O", "8f", 0.1824, 0.0853, 0.402], ["O", "8f", 0.2041, 0.3466, 0.1889], ["F", "8f", 0.0256, 0.3794, 0.4042]], "relaxed_in": "r²SCAN", "starting_structure": "a measured one from the Crystallography Open Database"}, "values": {"formation_energy_with_its_atom_put_in_its_element_eV": 3.95, "the_same_with_no_atom_moved_eV": 4.49, "element_as": "O₂ molecules", "change_of_net_moment_muB": 0.0}, "ground_state": {"method": "r²SCAN", "program": "dft", "energy_above_hull_meV_per_atom": 0, "magnetic_order": "antiferromagnetic"}, "notes_on_the_results": {"notes": ["Of the sites that DFT relaxed, the cheapest is O3.", "Relaxing moves the nearest atom, P, by 0.15 Å inwards. The distances that shorten by 0.4 Å or more, to under 3.6 Å, are 1 Cu–P from 3.10 to 2.40 Å, 1 Cu–O from 3.89 to 3.25 Å, 1 Cu–O from 4.26 to 3.57 Å and 1 F–P from 3.93 to 3.45 Å.", "The crystal's gap in r²SCAN is 1.16 eV, and the vacancy leaves 1.0 electrons in it, about 0.3 eV above the valence band.", "A learned potential (PET-OMat) gave DFT its first guesses, and found no other low minimum by pushing the atoms around this vacancy. From the undistorted crystal, DFT reached the same energy. Also relaxed: another O3, 0.03 eV higher (its largest move is Cu's 0.52 Å, its shortest new contact is Cu–P at 2.39 Å and its highest filled level lies about 0.4 eV above the valence band); O2 from its first guess, 0.08 eV higher (its largest move is O's 1.16 Å, its shortest new contact is Cu–O at 1.94 Å and its highest filled level lies about 0.8 eV above the valence band); O1, 0.11 eV higher (its largest move is O's 0.57 Å, its shortest new contact is Cu–P at 2.42 Å and its highest filled level lies about 0.3 eV above the valence band); another O2 from its first guess, 0.12 eV higher; another O1 from its first guess, 0.13 eV higher; O2 from the undistorted crystal, 0.19 eV higher; another O2 from the undistorted crystal, 0.22 eV higher; O4, 0.37 eV higher; another O4, 0.38 eV higher; another O1 from a pushed guess, 0.39 eV higher.", "The remaining notes are on the crystal's structure and ground state.", "Without a U, the gap in r²SCAN of a compound with moments on an open d shell can be several times too narrow."]}, "run_times": {"this_property": ["The learned potential PET-OMat, relaxations of a supercell with a vacancy (127 atoms, 8 defect positions): 7.9 min on 16 vCPUs (AMD EPYC).", "r²SCAN relaxation in a fixed cell, 21 runs (8 k-points, spin-polarised): from 2.4 min (127 atoms, 6 steps) to 8.1 min (127 atoms, 17 steps) on 16 vCPUs (AMD EPYC), summing to 94 min.", "r²SCAN single point, 20 runs (spin-polarised): from 34 s (64 atoms, 16 k-points) to 3.5 min (127 atoms, 18 k-points) on 16 vCPUs (AMD EPYC), summing to 42 min.", "Together these used 38 vCPU-hours.", "Its runs, timed or not, include those on the perfect crystal, but not any shared ones behind its element's energy."]}}